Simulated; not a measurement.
{"formula": "BaMg3TiN4", "space_group": "Cm", "property": "dielectric response", "method": {"name": "r²SCAN perturbation theory, at 0 K", "program": "dft", "known_error": "In our tests against measurements, in r²SCAN, electronic permittivities over 5, in transition metals' compounds, were typically 16% too high (12 crystals), and static ones under 20 in those compounds were 13% off (10, mostly measured at room temperature)."}, "notes": ["The indices and the reflectance, at normal incidence, hold well below the gap and above the vibrations, and the polarisability is by Clausius and Mossotti's relation. A single permittivity is a mean over directions, and the single index and the reflectance follow from the mean electronic permittivity. The principal indices are listed lowest first, and the birefringence is their spread.", "Tensors have x along a and y in the plane of a and b, and a Born tensor is that of the atom at its site's listed position, with a row for each direction of the field. An element's sites are numbered in the structure's order.", "The listed frequencies are harmonic, at Γ and transverse, with each degenerate set given once. Stability away from Γ wasn't calculated.", "The static permittivity is for a cell that keeps its shape, so it leaves out any part from a piezoelectric strain.", "The remaining notes are on the crystal's structure and ground state.", "The gap in r²SCAN is typically 20 to 30% too narrow, by our tests."], "caution": "Some of these results are doubtful; see the notes after them.", "structure": {"cell": {"a": 11.807, "b": 3.516, "c": 8.434, "beta": 134.28}, "sites": [["Ba", "2a", 0, 0, 0], ["Mg", "2a", 0.1848, 0, 0.5553], ["Mg", "2a", 0.3748, 0, 0.1948], ["Mg", "2a", 0.651, 0, 0.8303], ["Ti", "2a", 0.8204, 0, 0.4572], ["N", "2a", 0.2541, 0, 0.8546], ["N", "2a", 0.4044, 0, 0.6183], ["N", "2a", 0.62, 0, 0.3696], ["N", "2a", 0.7781, 0, 0.1967]], "relaxed_in": "r²SCAN", "starting_structure": "a calculated one, made by putting other elements into a structure from the Materials Project or the Crystallography Open Database and relaxing it with the learned potential PET-OMat"}, "values": {"static_permittivity": 16.2, "electronic_permittivity": 5.87, "ionic_permittivity": 10.3, "refractive_index": 2.42, "principal_refractive_indices": [2.394, 2.403, 2.47], "birefringence": 0.076, "reflectance_below_the_gap": 0.173, "electronic_polarisability_Å3_per_formula_unit": 18.5, "static_permittivity_tensor": [[16.4, 0, -0.5], [0, 17.2, 0], [-0.5, 0, 14.9]], "electronic_permittivity_tensor": [[6.1, 0, 0.04], [0, 5.77, 0], [0.04, 0, 5.74]], "born_charges_e": [{"site": "Ba", "mean": 2.85, "tensor": [[2.66, 0, 0.36], [0, 2.88, 0], [0.26, 0, 3.01]]}, {"site": "Mg1", "mean": 1.73, "tensor": [[1.9, 0, -0.34], [0, 1.65, 0], [-0.36, 0, 1.64]]}, {"site": "Mg2", "mean": 1.97, "tensor": [[2.36, 0, 0.09], [0, 1.7, 0], [-0.31, 0, 1.84]]}, {"site": "Mg3", "mean": 1.84, "tensor": [[1.78, 0, -0.22], [0, 1.71, 0], [0.16, 0, 2.04]]}, {"site": "Ti", "mean": 3.35, "tensor": [[3.36, 0, -0.25], [0, 4.15, 0], [-0.17, 0, 2.55]]}, {"site": "N1", "mean": -2.89, "tensor": [[-3.04, 0, 0.04], [0, -2.78, 0], [-0.03, 0, -2.84]]}, {"site": "N2", "mean": -3.16, "tensor": [[-1.95, 0, -0.22], [0, -4.82, 0], [-0.32, 0, -2.7]]}, {"site": "N3", "mean": -2.83, "tensor": [[-3.89, 0, -0.61], [0, -2.29, 0], [0, 0, -2.31]]}, {"site": "N4", "mean": -2.87, "tensor": [[-3.17, 0, 1.16], [0, -2.19, 0], [0.78, 0, -3.24]]}], "infrared_active_frequencies_cm-1": [88, 124, 135, 183, 228, 245, 263, 290, 305, 316, 327, 344, 412, 445, 459, 480, 484, 496, 521, 538, 556, 572, 636, 751], "permittivity_that_each_adds": [2.03, 1.14, 1.07, 0.12, 0.0, 0.77, 0.48, 0.03, 0.02, 0.03, 0.38, 0.04, 0.33, 0.39, 0.19, 0.13, 0.11, 0.18, 1.15, 0.28, 0.89, 0.28, 0.21, 0.08], "other_optical_frequencies_cm-1": [], "highest_polar_longitudinal_frequency_cm-1": 783}, "ground_state": {"method": "r²SCAN", "program": "dft", "energy_above_hull_meV_per_atom": 0, "magnetic_order": "none"}, "notes_on_the_results": {"notes": ["The k-mesh may be coarse for the vibrations. It wasn't refined further, since a small error in their forces would change the static permittivity by under 4%.", "Of the 10.3 that the ions add to the mean permittivity, 2.03 comes from the vibration at 88 cm⁻¹ (kinetic energy 56% Ba, 17% Mg, 14% N and 12% Ti), 1.15 from that at 521 cm⁻¹ (75% N and 16% Ti) and 1.14 from that at 124 cm⁻¹ (53% Ba, 19% Ti, 16% N and 13% Mg). The polar vibrations' mean frequency, weighted by what each adds and taken over inverse squares, is 153 cm⁻¹.", "The lowest optical vibration's kinetic energy is 56% Ba, 17% Mg, 14% N and 12% Ti, and the highest one's 88% N and 10% Ti."]}, "run_times": {"this_property": ["r²SCAN DFPT Γ-point phonons, permittivity and Born charges with their ground state (9 atoms, 144 k-points, further k-points of its own for the field's response): 22 s on 16 vCPUs (AMD EPYC)."]}}